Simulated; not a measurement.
{"formula": "KCu2H3Se2O10", "space_group": "C2/m", "property": "surface energy and band edges", "of": {"face": "(0 0 1)", "terminations": ["O, with K at 0.12 Å and Se at 1.60 Å beneath it as cut", "O, with Se at 1.60 Å beneath it as cut"]}, "method": {"name": "r²SCAN on a slab", "program": "dft"}, "notes": ["The cut isn't flat, but goes round some atoms.", "The cut breaks 13.6 K–O (2.72 to 2.83 Å) bonds per nm², besides 6.8 H···O (1.93 Å) hydrogen bonds, for the two new faces together.", "The slab's two sides differ, so its energy and stress are their means, and any pair of numbers is in the order of the terminations.", "The slab is bare and stoichiometric. A learned potential (PET-OMat) chose its cut.", "The remaining notes are on the crystal's structure and ground state.", "r²SCAN can choose the wrong magnetic order, or give one to a crystal that really has none."], "caution": "Some of these results are doubtful; see the notes after them.", "structure": {"cell": {"a": 9.129, "b": 6.422, "c": 7.897, "beta": 117.76}, "sites": [["K", "2a", 0, 0, 0], ["Cu", "4f", 0.25, 0.25, 0.5], ["H", "2c", 0, 0, 0.5], ["H", "4i", 0.197, 0, 0.7066], ["Se", "4i", 0.4229, 0, 0.2119], ["O", "4i", 0.1508, 0, 0.5673], ["O", "4i", 0.3024, 0, 0.9829], ["O", "4i", 0.3134, 0, 0.329], ["O", "8j", 0.0412, 0.2876, 0.2709]], "relaxed_in": "r²SCAN", "starting_structure": "a calculated one from the Materials Cloud three-dimensional crystals database, as copied in the data set Massive Atomic Diversity", "slab": {"atoms": 54, "thickness_A": 21.0, "surface_cell": {"a": 5.58, "b": 5.58, "gamma": 109.7}}}, "values": {"mean_surface_energy_J_per_m2": null, "ionisation_energy_eV": null, "electron_affinity_eV": null}, "ground_state": {"method": "r²SCAN", "program": "dft", "energy_above_hull_meV_per_atom": 0, "magnetic_order": "ferromagnetic", "kind_of_order_is_decided_in_this_method": false}, "notes_on_the_results": {"notes": ["As cut, the slab has an electric field inside, from a polar cut or from charge that passes between its sides, and it wasn't relaxed. Another termination of this face needn't have one. Such a field tilts a slab's levels, and makes its energy depend on its thickness. So its figures are unreliable, and none is given as a value.", "The remaining notes are on the crystal's structure and ground state.", "The magnetic order is undecided, since the lowest states are too close to rank with confidence.", "Without a U, the gap in r²SCAN of a compound with moments on an open d shell can be several times too narrow."], "on_the_method": {"known_error": "None applies, since it gives no value."}}, "run_times": {"this_property": ["The learned potential PET-OMat, first guess at the structure, which DFT may not use (18 atoms): 8 s on 4 vCPUs (Intel Xeon).", "The learned potential PET-OMat, screening and relaxations of candidate slabs, 5 runs (at most 96 atoms): from 88 s (1 face) to 12 min (12 faces) on 16 vCPUs (AMD EPYC), summing to 22 min.", "r²SCAN single point, 24 runs (spin-polarised): from 17 s (18 atoms, 96 k-points) to 12 min (72 atoms, 70 k-points, cell with vacuum) on 16 vCPUs, summing to 90 min.", "r²SCAN single point, 4 runs (18 atoms, spin-polarised): from 20 s (60 k-points) to 31 s (72 k-points) on 4 vCPUs (AMD EPYC), summing to 1.7 min.", "r²SCAN relaxation in a fixed cell, 5 runs (spin-polarised, cell with vacuum): from 81 s (72 atoms, 6 k-points, 6 steps) to 6.2 min (108 atoms, 12 k-points, 8 steps) on 16 vCPUs (AMD EPYC), summing to 18 min.", "r²SCAN single point with band energies, 2 runs (spin-polarised, cell with vacuum): 6.1 min (108 atoms, 18 k-points, bands at 22 k-points) and 9.8 min (72 atoms, 70 k-points, bands at 29 k-points) on 16 vCPUs (AMD EPYC).", "r²SCAN single point with band energies (18 atoms, 45 k-points, bands at 1 k-point, spin-polarised): 12 s on 4 vCPUs (AMD EPYC).", "HSE06 single point with band energies (18 atoms, 45 k-points, bands at 2 k-points, spin-polarised): 45 s on 16 vCPUs (AMD EPYC).", "HSE06 single point, 2 runs (spin-polarised, cell with vacuum): 6.3 min (54 atoms, 12 k-points) and 7.2 min (72 atoms, 6 k-points) on 16 vCPUs (AMD EPYC).", "Together these used 43 vCPU-hours.", "These runs were for 6 cuts of its faces together."]}}